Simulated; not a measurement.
{"formula": "NiO2", "space_group": "P-3m1", "property": "large polarons", "method": {"name": "r²SCAN+U+rVV10 (U = 2.4 eV on Ni), by Fröhlich's model and Feynman's solution of it, from the band masses, the Born charges and the vibrations at Γ, with the response to a field in r²SCAN+U (U = 2.4 eV on Ni)", "program": "dft", "known_error": "In our tests on six simple semiconductors and halides, the electrons' coupling lay within 20% of the value that follows from measurements in five (listed by Devreese, arXiv:cond-mat/0004497) and was half of it in CuCl (whose measured phonon we took from memory), and holes, edges of d or f bands and compounds of Pb, Bi or Po weren't tested."}, "notes": ["Masses are in electron masses, at the polar phonons' energy from each band edge, and α is the Fröhlich coupling. The model leaves out short-range forces, which can trap a carrier whatever its α.", "Here k is in the reciprocal vectors of the cell that is given.", "The remaining notes are on the crystal's structure and ground state.", "In a compound of low-spin Fe, Co or Ni without moments, the gap in r²SCAN+U+rVV10 can be too wide as well as too narrow."], "caution": "Some of these results are doubtful; see the notes after them.", "values": {"electron_frohlich_coupling": 0.264, "electron_polaron_binding_meV": 22, "electron_polaron_mass_m_e": 0.97, "hole_frohlich_coupling": 0.478, "hole_polaron_binding_meV": 41, "hole_polaron_mass_m_e": 3.1, "mean_longitudinal_polar_phonon_meV": 85}, "structure": {"cell": {"a": 2.77, "c": 4.349}, "sites": [["Ni", "1a", 0, 0, 0], ["O", "2d", "1/3", "2/3", 0.2171]], "relaxed_in": "r²SCAN+U+rVV10 (U = 2.4 eV on Ni)", "starting_structure": "a calculated one from the Materials Project"}, "ground_state": {"method": "r²SCAN+U+rVV10", "program": "dft", "energy_above_hull_meV_per_atom": 151, "magnetic_order": "none"}, "notes_on_the_results": {"notes": ["ε∞ is 9.81 and ε₀ is 12.8, and 1/ε∞ − 1/ε₀, as a mean over directions, is 0.0221. The longitudinal polar modes that screen most lie at about 84 meV.", "Electrons, at a point near k = (0, 0.29, 0.32): the conductivity mass is 0.92, and α uses ⟨√m⟩² = 0.89. Summed over the polar modes, α is 0.26, and with a mean phonon of 84 meV the length √(ħ/2mω) is 7.1 Å. The polaron is bound by 22.4 meV, and its mass is 0.97.", "Holes, at a point near k = (0.04, 0.16, 0.1): the conductivity mass is 2.8, and α uses ⟨√m⟩² = 2.9. Summed over the polar modes, α is 0.48, and with a mean phonon of 85 meV the length √(ħ/2mω) is 4.0 Å. The polaron is bound by 40.6 meV, and its mass is 3.1. With the band's anisotropy, the coupling adds to the polaron's mass, to first order, as α = 0.57 would in a round band. By direction and band, the masses run from about 1.1 to 7.4 or more, so one mass stands for them only roughly. So heavy a carrier, with so short a length, may really be a small polaron, which this model doesn't describe.", "Each band within 0.12 eV of an edge is calculated out to 0.4 Å⁻¹ from it, and interpolated smoothly between the calculated directions. The conductivity mass is from the carriers' mean squared speed in those bands, by Boltzmann's weights. Their kT is set to two fifths of the phonons' energy, so that a parabolic band's current would be carried at that energy.", "For the coupling and the range of masses, a band is taken as a parabola in each direction, which understates α and the polaron's mass where it flattens further out. Where it doesn't reach the phonons' energy, the parabola is fitted where it comes nearest to that, and is rough. In the coupling, a split-off band counts by its Boltzmann factor at 300 K, or is left out if it's over 0.04 eV away and flat in some direction. A polaron's mass is the conductivity mass times the factor that Feynman's whole solution gives for the ellipsoid that best fits its band.", "With so narrow a calculated gap, ε∞ and a light band's mass can be far off, and the polarons' values with them."]}, "run_times": {"this_property": ["r²SCAN+U+rVV10 finite-difference Γ-point phonons with their ground state (3 atoms, 600 k-points): 1.9 min on 4 vCPUs (Intel Xeon).", "r²SCAN+U DFPT permittivity and Born charges with their ground state (3 atoms, 600 k-points, 600-point k-mesh for the field's response in a reduced basis): 1.7 min on 4 vCPUs (Intel Xeon).", "r²SCAN+U+rVV10 single point with band energies, 5 runs (3 atoms, 1,521 k-points): from 5 s to 11 s (both of those: bands at 1 k-point) on 4 vCPUs (Intel Xeon), summing to 39 s.", "Together these used 17 vCPU-minutes."]}}